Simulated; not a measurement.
{"formula": "Ti2IrS6", "space_group": "C2/m", "property": "relaxed structure and formation energy", "method": {"name": "r²SCAN+rVV10", "program": "dft", "known_error": "On layered crystals in our tests, it missed measured formation enthalpies by 0.08 eV per atom and volumes by 1.9% on average. Its competing phases and elements may have used any of our builds. Put on one zero, their energies agreed within 0.13 meV per atom in nine of ten, but about one magnetic run in fifty ended in another state."}, "notes": ["A learned potential took the relaxation's first steps, and DFT finished it. No distortion of lower symmetry was looked for, except any that an order of spins or orbitals brings, so the crystal may be unstable against one.", "The values with spin–orbit coupling rest on a further run, with no atom moved. All the others leave it out.", "The hull is built from a list of measured and predicted phases of these elements, in the same method. Most of those were relaxed by a learned potential and then loosely by DFT, which in a few left the potential's cell as it was.", "In our tests the cohesive energies of 22 transition metals missed by 0.4 eV per atom on average, and a compound carries its elements' errors in proportion.", "The states at the Fermi level are averaged over about 0.1 eV.", "A label such as S1 counts that element's sites, in the structure's order.", "Our list of phases has no other structure of this formula, so none was compared."], "structure": {"cell": {"a": 15.23, "b": 3.422, "c": 6.989, "beta": 110.09}, "sites": [["Ti", "4i", 0.3415, 0, 0.685], ["Ir", "2a", 0, 0, 0], ["S", "4i", 0.1663, 0, 0.0807], ["S", "4i", 0.1679, 0, 0.568], ["S", "4i", 0.5038, 0, 0.7647]], "relaxed_in": "r²SCAN+rVV10", "before_relaxation": {"source": "a calculated one from the Alexandria database", "space_group": "C2/m", "cell": {"a": 16.531, "b": 3.424, "c": 7.567, "beta": 116.2}, "sites": [["Ti", "4i", 0.3426, 0, 0.6866], ["Ir", "2a", 0, 0, 0], ["S", "4i", 0.1597, 0, 0.0907], ["S", "4i", 0.1749, 0, 0.5575], ["S", "4i", 0.4977, 0, 0.7752]]}}, "values": {"formation_energy_eV_per_atom": -1.116, "energy_above_hull_meV_per_atom": 71, "cohesive_energy_eV_per_atom": 5.1, "band_gap_eV": 0.0, "states_at_fermi_level_per_eV_per_atom": 0.26, "unenhanced_sommerfeld_coefficient_mJ_per_K2_per_mol_of_atoms": 0.6, "density_g_per_cm3": 4.66, "volume_Å3_per_atom": 19.01, "magnetic_order": "none", "formation_energy_with_spin_orbit_eV_per_atom": -1.117, "band_gap_with_spin_orbit_eV": 0.0, "states_at_fermi_level_with_spin_orbit_per_eV_per_atom": 0.28, "dimensions_of_bonding": 2, "is_polar": false, "nearest_neighbours_Å": {"Ti–S": 2.34, "Ir–S": 2.39}, "neighbours": {"Ti": "6 S at 2.34 to 2.48 Å and 2 Ir at 3.15 Å [TiS₆ octahedron, angles 86 to 98°]", "Ir": "6 S (4 at 2.39 and 2 at 2.40 Å) and 4 Ti at 3.15 Å [IrS₆ octahedron, angles 84 to 96°]", "S1": "1 Ir at 2.40 Å and 2 Ti at 2.40 Å", "S2": "3 Ti (2 at 2.43 and 1 at 2.48 Å)", "S3": "1 Ti at 2.34 Å and 2 Ir at 2.39 Å"}, "shortest_distances_of_other_pairs_Å": {"Ti–Ti": 3.42, "Ir–Ir": 3.42}, "lowest_mixture_of_other_formulas": [{"formula": "TiS2", "space_group": "P-3m1", "share_of_atoms": 0.667, "formation_energy_eV_per_atom": -1.515, "structure_is_from": "the Materials Project"}, {"formula": "IrS2", "space_group": "Pnma", "share_of_atoms": 0.333, "formation_energy_eV_per_atom": -0.531, "structure_is_from": "the Materials Project"}], "energy_above_that_mixture_meV_per_atom": 71}, "notes_on_the_results": {"notes": ["Through its 6 S, Ti shares edges with 4 Ti and 2 Ir. Through its 6 S, Ir shares edges with 4 Ti and 2 Ir.", "The strongest bonds, judged by their lengths, form layers, and the shortest contact between those is S–S at 3.56 Å.", "The formation energy is relative to ω-Ti (lower in r²SCAN+rVV10 than its usual form), fcc Ir and orthorhombic S₈.", "No lower state came from starting with parallel or opposed spins."]}, "run_times": {"relaxation_and_ground_state": ["The learned potential PET-MAD, first guess at the structure, which DFT may not use (9 atoms): 17 s on 4 vCPUs (AMD EPYC).", "r²SCAN+rVV10 single point, 4 runs (9 atoms): from 7 s (192 k-points, light settings) to 13 s (60 k-points, spin-polarised) on 4 vCPUs (AMD EPYC), summing to 40 s.", "r²SCAN+rVV10 single point, 7 runs (spin-polarised, light settings): from 8 s (9 atoms, 200 k-points) to 16 s (18 atoms, 96 k-points) on 16 vCPUs (AMD EPYC), summing to 78 s.", "r²SCAN+rVV10 relaxation, 2 runs (9 atoms): 8 s (525 k-points, 2 steps) and 12 s (225 k-points, 9 steps) on 16 vCPUs (AMD EPYC).", "r²SCAN+rVV10 single point with band energies (9 atoms, 288 k-points, bands at 348 k-points): 11 s on 16 vCPUs (AMD EPYC).", "r²SCAN+rVV10 single point with density of states (9 atoms, 135 k-points, 1,080-point k-mesh for the density of states): 7 s on 16 vCPUs (AMD EPYC).", "r²SCAN+rVV10+SOC single point with density of states (9 atoms, 135 k-points, 1,080-point k-mesh for the density of states): 26 s on 16 vCPUs (AMD EPYC).", "Together these used 42 vCPU-minutes."]}}